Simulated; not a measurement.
{"formula": "BaAgScSe3", "space_group": "P2_1/m", "property": "Bader charges", "method": {"name": "r²SCAN+rVV10, with Bader's analysis of the density", "program": "our DFT code", "known_error": "In our tests on over 100 crystals, our DFT code's and VASP's mean charges of an element differed by 0.01 e in the median, and by about 0.3 e at most, in perchlorates, where our DFT code's match a calculation with all the electrons."}, "notes": ["Sites are numbered by element in the order of the structure's list, and are given only where an element's atoms differ by 0.05 e or more.", "A Bader charge is not an oxidation state: in a salt it's usually smaller, and in an alloy it also counts how the atoms share the space.", "Our own script averages the atoms' charges, and gives any maximum of the density on a bond between two like atoms of a non-metal or metalloid to those atoms.", "The remaining notes are on the crystal's structure and ground state.", "r²SCAN+rVV10 puts Cu's and Ag's filled d levels too high, so such a compound's gap is typically 0.6 to 1.1 eV too narrow, and can close."], "structure": {"cell": {"a": 8.223, "b": 4.133, "c": 9.457, "beta": 107.6}, "sites": [["Ag", "2e", 0.0871, 0.25, 0.0933], ["Ba", "2e", 0.2249, 0.25, 0.7607], ["Sc", "2e", 0.6813, 0.25, 0.6533], ["Se", "2e", 0.1038, 0.25, 0.3732], ["Se", "2e", 0.544, 0.25, 0.3568], ["Se", "2e", 0.7278, 0.25, 0.9533]], "relaxed_in": "r²SCAN+rVV10", "starting_structure": "a calculated one from the Alexandria database"}, "values": {"mean_charges_e": {"Ag": 0.16, "Ba": 1.45, "Sc": 1.81, "Se": -1.14}, "charges_of_unlike_sites_e": {"Se1": -1.17, "Se2": -1.27, "Se3": -0.97}, "mean_basin_volumes_Å3": {"Ag": 19.1, "Ba": 26.6, "Sc": 11.0, "Se": 32.2}}, "ground_state": {"method": "r²SCAN+rVV10", "program": "our DFT code", "energy_above_hull_meV_per_atom": 0, "magnetic_order": "none"}, "run_times": {"this_property": ["Our DFT code, r²SCAN+rVV10 single point with Bader charges (12 atoms, 120 k-points): 18 s on 16 vCPUs (AMD EPYC)."]}}